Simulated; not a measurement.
{"material": "Ta on 6H-SiC(000-1)", "family": "contacts to silicon carbide", "design": {"semiconductor": "6H-SiC", "face": "(000-1)", "contact": "Ta"}, "name": "Ta on 6H-SiC(000-1)", "semiconductor": "6H-SiC", "semiconductor_face": "(000-1)", "contact": "Ta", "contact_structure": "bcc", "contact_space_group": "Im-3m", "spin": "none, so any magnetic order is left out", "terminating_element": null, "segregated_element": null, "method": "Periodic cells of alternating semiconductor and contact, each with two interfaces and its own orientation of the contact, which takes the strain. The learned potential PET-MAD chose each cell's endings and arrangement. Our DFT code then relaxed all but the semiconductor's middle in r²SCAN (PAW, 480 eV). A barrier joins r²SCAN's Fermi level to the bulk's HSE06 band edges through the electrostatic potential in that middle, with spin–orbit coupling in the valence edge. It is the named face's, and the interface energy is the mean of that face's and the opposite one's. The interface energy is against the bulk semiconductor and the strained contact, whose strain energy is the learned potential's, at the chemical potentials given, which are in the middle of any range that is left free, and against the pure element for any added atoms. That with no reservoir has each cell at the potentials that favour it least, of those that the two crystals allow. A relaxation has settled once its forces are under 0.12 eV/Å and the next step promises under 0.03 eV, or once they are under 0.35 eV/Å and two steps have gained under 0.03 eV.", "check_against_measurements": {"summary": "This method failed its comparison with measurements on such contacts. Against 8 published barriers of cleanly laid or reacted contacts on bare 6H-SiC, it was 0.39 eV off (root mean square), and 0.18 eV too high on average. Seven more, on oxygen-covered 3C-SiC, were 0.71 eV too low. Over all 15, the difference between two contacts was 0.51 eV off, which is worse than the 0.41 eV of predicting none, and had the right sign in only 12 of 23 pairs that differ by 0.2 eV or more. Most compounds, and interface energies, are unchecked. The calculated gaps are 0.11 to 0.14 eV under the measured ones in Hara's thesis (Kyoto University). So these values are this method's, and aren't known to be a real contact's.", "properties": {}}, "notes": ["on this polar face the barrier is rough, as the potential's slope in the semiconductor's middle is followed in a straight line to the face", "every interface is clean and at 0 K; the search lets the outer 3 to 4 Å of each crystal mix, which for a reactive metal can take up most or all of the contact, as that may be only 11 Å thick", "the search is short and can miss the lowest arrangement, and the barriers have no image lowering or band bending", "the k-mesh is shifted to leave out the zone's centre, so states at a band's very edge aren't sampled; a negative barrier means that the Fermi level lies in the band, and its size is rough", "VASP supplied the band edges' small steps from the k-mesh to the true extrema, and the spin–orbit shift", "the search could add or remove outer atoms, so the element that meets the contact needn't be the one that usually ends this face"], "caution": "Some of these results are doubtful; see the notes after them.", "electron_barrier_eV": 0.39, "hole_barrier_eV": 2.52, "hse06_band_gap_eV": 2.91, "interface_energy_J_per_m2": 0.94, "interface_energy_with_no_reservoir_J_per_m2": 1.14, "values_are": "means over the cells", "cells_without_a_result": 0, "barrier_standard_error_eV": 0.41, "barrier_standard_error_is": "from these cells' scatter", "chemical_potentials_against_the_elements_eV": {"Si": -0.36, "C": -0.36, "Ta": 0.0}, "cells": [{"contact_face": "(110)", "contact_strains_percent": [-0.9, -4.8], "area_angstrom2": 65.6, "formula": "C64Si72Ta53", "electron_barrier_eV": 0.8, "hole_barrier_eV": 2.11, "interface_energy_J_per_m2": 1.08, "rough_electron_barrier_at_the_opposite_face_eV": 0.52, "k_mesh": [6, 2, 1], "largest_force_eV_per_angstrom": 0.07, "relaxation_settled": true, "thickest_mixed_layer_angstrom": 0.0, "contact_atoms": 53, "contact_atoms_over_3.6_angstrom_from_the_semiconductors": 36, "structure_from_the_learned_potential": {"lattice_angstrom": [[4.615, 2.664, 0.0], [-6.153, 10.658, 0.0], [-2.075, -1.815, 36.137]], "species": ["Ta", "Ta", "Ta", "Ta", "Ta", "Ta", "Ta", "Ta", "Ta", "Ta", "Ta", "Ta", "Ta", "Ta", "Ta", "Ta", "Ta", "Si", "Si", "Si", "Si", "Si", "Si", "Si", "Si", "C", "C", "C", "C", "C", "C", "C", "C", "Si", "Si", "Si", "Si", "Si", "Si", "Si", "Si", "C", "C", "C", "C", "C", "C", "C", "C", "Si", "Si", "Si", "Si", "Si", "Si", "Si", "Si", "C", "C", "C", "C", "C", "C", "C", "C", "Si", "Si", "Si", "Si", "Si", "Si", "Si", "Si", "C", "C", "C", "C", "C", "C", "C", "C", "Si", "Si", "Si", "Si", "Si", "Si", "Si", "Si", "C", "C", "C", "C", "C", "C", "C", "C", "Si", "Si", "Si", "Si", "Si", "Si", "Si", "Si", "C", "C", "C", "C", "C", "C", "C", "C", "Si", "Si", "Si", "Si", "Si", "Si", "Si", "Si", "C", "C", "C", "C", "C", "C", "C", "C", "Si", "Si", "Si", "Si", "Si", "Si", "Si", "Si", "C", "C", "C", "C", "C", "C", "C", "C", "Si", "Si", "Si", "Si", "Si", "Si", "Si", "Si", "Ta", "Ta", "Ta", "Ta", "Ta", "Ta", "Ta", "Ta", "Ta", "Ta", "Ta", "Ta", "Ta", "Ta", "Ta", "Ta", "Ta", "Ta", "Ta", "Ta", "Ta", "Ta", "Ta", "Ta", "Ta", "Ta", "Ta", "Ta", "Ta", "Ta", "Ta", "Ta", "Ta", "Ta", "Ta", "Ta"], "cartesian_positions_angstrom": [[-1.128, 9.708, -14.854], [-0.412, 5.349, -14.838], [2.842, 5.658, -14.791], [-2.417, 7.366, -14.807], [-4.38, 9.388, -14.787], [0.886, 7.7, -14.797], [1.442, 3.275, -14.735], [-2.979, 11.773, -14.731], [0.004, 0.863, -14.724], [-2.956, 9.049, -12.425], [0.06, 8.98, -12.425], [1.41, 6.078, -12.412], [-0.088, 3.44, -12.39], [-1.455, 11.676, -12.391], [-1.598, 6.141, -12.404], [3.049, 3.515, -12.364], [1.566, 0.938, -12.363], [-0.017, 7.113, -10.387], [-1.578, 4.422, -10.376], [-3.063, 7.131, -10.374], [1.501, 4.413, -10.356], [-1.502, 9.798, -10.358], [-4.578, 9.784, -10.347], [-0.014, 1.754, -10.337], [-3.061, 12.429, -10.335], [-1.548, 6.213, -9.777], [1.504, 6.203, -9.771], [0.017, 8.892, -9.769], [-0.037, 3.536, -9.759], [-3.042, 8.901, -9.759], [3.057, 3.544, -9.747], [-1.507, 11.563, -9.749], [-4.606, 11.55, -9.743], [-1.541, 6.214, -7.875], [1.526, 6.211, -7.87], [0.008, 8.885, -7.87], [-0.015, 3.549, -7.861], [-3.062, 8.89, -7.861], [3.068, 3.554, -7.853], [-1.526, 11.556, -7.855], [1.541, 0.894, -7.851], [1.538, 7.99, -7.266], [-1.53, 7.992, -7.265], [-0.008, 5.326, -7.262], [-4.604, 7.998, -7.26], [3.065, 5.329, -7.256], [-3.068, 10.665, -7.256], [1.53, 2.668, -7.252], [0.0, 0.007, -7.252], [-4.609, 7.994, -5.347], [-3.072, 10.66, -5.345], [-3.075, 5.329, -5.351], [-1.534, 7.993, -5.351], [-1.542, 2.665, -5.345], [-0.002, 5.329, -5.349], [0.001, 0.002, -5.342], [1.536, 2.666, -5.343], [-1.534, 11.546, -4.727], [1.54, 0.889, -4.726], [0.003, 8.881, -4.729], [-3.072, 8.883, -4.728], [1.536, 6.218, -4.728], [-1.538, 6.217, -4.728], [3.076, 3.553, -4.726], [-0.003, 3.553, -4.727], [-1.538, 11.546, -2.831], [1.538, 0.888, -2.831], [0.0, 8.882, -2.831], [-3.077, 8.882, -2.831], [1.538, 6.217, -2.831], [-1.538, 6.217, -2.831], [3.077, 3.553, -2.831], [0.0, 3.553, -2.831], [-3.077, 12.434, -2.204], [0.0, 1.776, -2.204], [-1.538, 9.77, -2.204], [-4.615, 9.77, -2.204], [0.0, 7.105, -2.204], [-3.077, 7.105, -2.204], [1.538, 4.441, -2.204], [-1.538, 4.441, -2.204], [-3.077, 12.434, -0.317], [0.0, 1.776, -0.317], [-1.538, 9.77, -0.317], [-4.615, 9.77, -0.317], [0.0, 7.105, -0.317], [-3.077, 7.105, -0.317], [1.538, 4.441, -0.317], [-1.538, 4.441, -0.317], [-4.615, 7.993, 0.307], [-3.077, 10.658, 0.307], [-3.077, 5.329, 0.307], [-1.538, 7.993, 0.307], [-1.538, 2.664, 0.307], [0.0, 5.329, 0.307], [0.0, 0.0, 0.307], [1.538, 2.664, 0.307], [-4.615, 7.993, 2.2], [-3.077, 10.658, 2.2], [-3.077, 5.329, 2.2], [-1.538, 7.993, 2.2], [-1.538, 2.664, 2.2], [0.0, 5.329, 2.2], [0.0, 0.0, 2.2], [1.538, 2.664, 2.2], [-3.077, 12.434, 2.831], [0.0, 1.776, 2.831], [-1.538, 9.77, 2.831], [-4.615, 9.77, 2.831], [0.0, 7.105, 2.831], [-3.077, 7.105, 2.831], [1.538, 4.441, 2.831], [-1.538, 4.441, 2.831], [-3.088, 12.426, 4.717], [-0.005, 1.775, 4.709], [-1.543, 9.758, 4.718], [-4.624, 9.756, 4.717], [0.009, 7.109, 4.711], [-3.073, 7.099, 4.717], [1.545, 4.449, 4.702], [-1.53, 4.451, 4.702], [-1.553, 11.53, 5.358], [1.52, 0.873, 5.353], [0.004, 8.878, 5.364], [-3.082, 8.868, 5.364], [1.555, 6.228, 5.338], [-1.523, 6.222, 5.354], [3.069, 3.552, 5.349], [0.008, 3.565, 5.323], [0.02, 3.583, 7.185], [1.585, 6.247, 7.21], [-4.664, 11.51, 7.229], [-1.582, 11.508, 7.235], [3.058, 3.552, 7.226], [-1.495, 6.233, 7.235], [-3.093, 8.854, 7.244], [0.015, 8.875, 7.247], [1.505, 2.644, 7.819], [-1.496, 2.693, 7.826], [-1.606, 13.277, 7.862], [0.068, 5.363, 7.853], [-3.135, 10.623, 7.869], [-3.026, 5.354, 7.866], [-0.027, 10.643, 7.878], [-1.525, 8.0, 7.884], [1.337, 2.558, 9.665], [-1.251, 2.814, 9.676], [4.313, 2.509, 9.716], [0.289, 5.461, 9.725], [-3.284, 10.591, 9.735], [-2.904, 5.358, 9.744], [-0.086, 10.669, 9.754], [-1.491, 7.998, 9.768], [2.608, 1.735, 11.671], [1.982, 6.14, 11.67], [-4.915, 9.995, 11.681], [-1.271, 5.867, 11.688], [-1.698, 10.285, 11.695], [-0.658, 1.422, 11.716], [0.13, 8.223, 11.717], [0.615, 3.798, 11.715], [-3.099, 7.922, 11.722], [-1.967, 12.529, 14.117], [0.398, 5.992, 14.11], [-3.343, 10.157, 14.12], [0.946, 1.571, 14.126], [2.294, 3.931, 14.121], [-2.848, 5.7, 14.118], [-0.107, 10.448, 14.128], [-0.973, 3.628, 14.127], [-1.478, 8.074, 14.127], [2.549, 1.712, 16.547], [-4.978, 10.003, 16.541], [-1.738, 10.298, 16.533], [0.678, 3.782, 16.533], [-0.693, 1.414, 16.541], [-1.214, 5.853, 16.519], [2.04, 6.149, 16.527], [-3.105, 7.928, 16.53], [0.148, 8.221, 16.52], [0.934, 1.57, 18.98], [-1.995, 12.513, 18.977], [-3.384, 10.134, 18.964], [-0.922, 3.652, 18.941], [2.322, 3.947, 18.966], [-2.839, 5.706, 18.92], [0.424, 6.015, 18.924], [-0.143, 10.425, 18.937], [-1.486, 8.06, 18.919]]}, "structure_relaxed_in_r2scan": {"lattice_angstrom": [[4.615, 2.664, 0.0], [-6.153, 10.658, 0.0], [-2.061, -1.791, 36.158]], "species": ["Ta", "Ta", "Ta", "Ta", "Ta", "Ta", "Ta", "Ta", "Ta", "Ta", "Ta", "Ta", "Ta", "Ta", "Ta", "Ta", "Ta", "Si", "Si", "Si", "Si", "Si", "Si", "Si", "Si", "C", "C", "C", "C", "C", "C", "C", "C", "Si", "Si", "Si", "Si", "Si", "Si", "Si", "Si", "C", "C", "C", "C", "C", "C", "C", "C", "Si", "Si", "Si", "Si", "Si", "Si", "Si", "Si", "C", "C", "C", "C", "C", "C", "C", "C", "Si", "Si", "Si", "Si", "Si", "Si", "Si", "Si", "C", "C", "C", "C", "C", "C", "C", "C", "Si", "Si", "Si", "Si", "Si", "Si", "Si", "Si", "C", "C", "C", "C", "C", "C", "C", "C", "Si", "Si", "Si", "Si", "Si", "Si", "Si", "Si", "C", "C", "C", "C", "C", "C", "C", "C", "Si", "Si", "Si", "Si", "Si", "Si", "Si", "Si", "C", "C", "C", "C", "C", "C", "C", "C", "Si", "Si", "Si", "Si", "Si", "Si", "Si", "Si", "C", "C", "C", "C", "C", "C", "C", "C", "Si", "Si", "Si", "Si", "Si", "Si", "Si", "Si", "Ta", "Ta", "Ta", "Ta", "Ta", "Ta", "Ta", "Ta", "Ta", "Ta", "Ta", "Ta", "Ta", "Ta", "Ta", "Ta", "Ta", "Ta", "Ta", "Ta", "Ta", "Ta", "Ta", "Ta", "Ta", "Ta", "Ta", "Ta", "Ta", "Ta", "Ta", "Ta", "Ta", "Ta", "Ta", "Ta"], "cartesian_positions_angstrom": [[-1.114, 9.738, -14.835], [-0.44, 5.295, -14.811], [2.837, 5.609, -14.82], [-2.411, 7.38, -14.777], [-4.389, 9.415, -14.807], [0.875, 7.667, -14.771], [1.441, 3.252, -14.761], [-2.984, 11.786, -14.749], [0.001, 0.858, -14.737], [-2.978, 8.993, -12.456], [0.056, 8.947, -12.44], [1.455, 6.115, -12.445], [-0.078, 3.449, -12.424], [-1.464, 11.636, -12.418], [-1.557, 6.188, -12.418], [3.048, 3.501, -12.394], [1.566, 0.91, -12.389], [-0.01, 7.115, -10.399], [-1.567, 4.431, -10.396], [-3.071, 7.127, -10.396], [1.51, 4.429, -10.386], [-1.518, 9.785, -10.387], [-4.587, 9.777, -10.375], [-0.008, 1.766, -10.373], [-3.062, 12.433, -10.368], [-1.545, 6.218, -9.756], [1.518, 6.21, -9.752], [0.009, 8.891, -9.749], [-0.022, 3.545, -9.751], [-3.056, 8.894, -9.742], [3.065, 3.55, -9.748], [-1.516, 11.555, -9.746], [-4.606, 11.548, -9.745], [-1.541, 6.218, -7.873], [1.53, 6.215, -7.868], [0.004, 8.885, -7.869], [-0.01, 3.551, -7.866], [-3.068, 8.887, -7.864], [3.071, 3.554, -7.864], [-1.53, 11.551, -7.864], [1.541, 0.892, -7.862], [1.538, 7.992, -7.249], [-1.534, 7.994, -7.248], [-0.006, 5.327, -7.247], [-4.608, 7.998, -7.247], [3.07, 5.329, -7.246], [-3.071, 10.664, -7.246], [1.534, 2.667, -7.246], [0.0, 0.006, -7.248], [-4.613, 7.995, -5.35], [-3.075, 10.661, -5.349], [-3.077, 5.33, -5.352], [-1.537, 7.994, -5.351], [-1.541, 2.666, -5.349], [-0.002, 5.329, -5.35], [-0.0, 0.002, -5.349], [1.536, 2.666, -5.348], [-1.537, 11.548, -4.721], [1.538, 0.89, -4.721], [0.0, 8.883, -4.721], [-3.075, 8.884, -4.721], [1.536, 6.218, -4.721], [-1.54, 6.218, -4.721], [3.076, 3.554, -4.721], [-0.002, 3.553, -4.721], [-1.538, 11.546, -2.831], [1.538, 0.888, -2.831], [0.0, 8.882, -2.831], [-3.077, 8.882, -2.831], [1.538, 6.217, -2.831], [-1.538, 6.217, -2.831], [3.077, 3.553, -2.831], [0.0, 3.553, -2.831], [-3.077, 12.434, -2.204], [0.0, 1.776, -2.204], [-1.538, 9.77, -2.204], [-4.615, 9.77, -2.204], [0.0, 7.105, -2.204], [-3.077, 7.105, -2.204], [1.538, 4.441, -2.204], [-1.538, 4.441, -2.204], [-3.077, 12.434, -0.317], [0.0, 1.776, -0.317], [-1.538, 9.77, -0.317], [-4.615, 9.77, -0.317], [0.0, 7.105, -0.317], [-3.077, 7.105, -0.317], [1.538, 4.441, -0.317], [-1.538, 4.441, -0.317], [-4.615, 7.993, 0.307], [-3.077, 10.658, 0.307], [-3.077, 5.329, 0.307], [-1.538, 7.993, 0.307], [-1.538, 2.664, 0.307], [0.0, 5.329, 0.307], [0.0, 0.0, 0.307], [1.538, 2.664, 0.307], [-4.615, 7.993, 2.2], [-3.077, 10.658, 2.2], [-3.077, 5.329, 2.2], [-1.538, 7.993, 2.2], [-1.538, 2.664, 2.2], [0.0, 5.329, 2.2], [0.0, 0.0, 2.2], [1.538, 2.664, 2.2], [-3.077, 12.434, 2.831], [0.0, 1.776, 2.831], [-1.538, 9.77, 2.831], [-4.615, 9.77, 2.831], [0.0, 7.105, 2.831], [-3.077, 7.105, 2.831], [1.538, 4.441, 2.831], [-1.538, 4.441, 2.831], [-3.086, 12.423, 4.725], [-0.005, 1.772, 4.717], [-1.541, 9.756, 4.726], [-4.623, 9.752, 4.724], [0.009, 7.108, 4.717], [-3.073, 7.099, 4.724], [1.544, 4.445, 4.709], [-1.529, 4.449, 4.708], [-1.552, 11.527, 5.356], [1.522, 0.869, 5.349], [0.005, 8.877, 5.36], [-3.081, 8.867, 5.362], [1.555, 6.224, 5.33], [-1.524, 6.22, 5.347], [3.069, 3.548, 5.348], [0.008, 3.559, 5.321], [0.022, 3.571, 7.193], [1.583, 6.239, 7.21], [-4.658, 11.503, 7.236], [-1.576, 11.502, 7.248], [3.062, 3.542, 7.238], [-1.497, 6.228, 7.238], [-3.092, 8.851, 7.259], [0.015, 8.872, 7.257], [1.509, 2.637, 7.822], [-1.498, 2.683, 7.82], [-1.597, 13.271, 7.864], [0.066, 5.352, 7.834], [-3.13, 10.617, 7.874], [-3.027, 5.341, 7.853], [-0.023, 10.635, 7.885], [-1.524, 7.99, 7.878], [1.337, 2.549, 9.68], [-1.305, 2.814, 9.684], [4.34, 2.505, 9.74], [0.248, 5.434, 9.714], [-3.273, 10.601, 9.76], [-2.908, 5.321, 9.734], [-0.069, 10.638, 9.779], [-1.478, 7.967, 9.769], [2.592, 1.754, 11.688], [1.96, 6.191, 11.67], [-4.914, 10.027, 11.717], [-1.279, 5.936, 11.685], [-1.694, 10.335, 11.733], [-0.677, 1.442, 11.705], [0.133, 8.308, 11.713], [0.6, 3.829, 11.699], [-3.084, 7.992, 11.746], [-1.976, 12.569, 14.155], [0.397, 6.031, 14.123], [-3.341, 10.194, 14.165], [0.924, 1.609, 14.15], [2.278, 3.97, 14.147], [-2.848, 5.742, 14.141], [-0.101, 10.486, 14.171], [-0.981, 3.666, 14.132], [-1.473, 8.111, 14.162], [2.54, 1.742, 16.56], [-4.981, 10.039, 16.56], [-1.731, 10.334, 16.558], [0.666, 3.805, 16.544], [-0.705, 1.436, 16.555], [-1.204, 5.886, 16.538], [2.042, 6.178, 16.53], [-3.097, 7.961, 16.554], [0.153, 8.255, 16.545], [0.926, 1.602, 18.977], [-1.994, 12.538, 18.975], [-3.377, 10.154, 18.964], [-0.926, 3.691, 18.934], [2.316, 3.98, 18.955], [-2.831, 5.734, 18.934], [0.436, 6.05, 18.93], [-0.133, 10.443, 18.938], [-1.484, 8.078, 18.931]]}}, {"contact_face": "(110)", "contact_strains_percent": [-0.2, -6.9], "area_angstrom2": 57.4, "formula": "C64Si63Ta46", "electron_barrier_eV": -0.01, "hole_barrier_eV": 2.92, "interface_energy_J_per_m2": 0.8, "rough_electron_barrier_at_the_opposite_face_eV": 0.46, "k_mesh": [6, 4, 1], "largest_force_eV_per_angstrom": 0.092, "relaxation_settled": true, "thickest_mixed_layer_angstrom": 1.2, "contact_atoms": 46, "contact_atoms_over_3.6_angstrom_from_the_semiconductors": 28, "structure_from_the_learned_potential": {"lattice_angstrom": [[4.615, 2.664, 0.0], [-7.692, 7.993, 0.0], [-0.231, 0.257, 36.588]], "species": ["Ta", "Ta", "Ta", "Ta", "Ta", "Ta", "Ta", "Ta", "C", "Ta", "Ta", "Ta", "Ta", "Ta", "Ta", "Ta", "Si", "Si", "Si", "Si", "Si", "Si", "Si", "C", "C", "C", "C", "C", "C", "C", "Si", "Si", "Si", "Si", "Si", "Si", "Si", "C", "C", "C", "C", "C", "C", "C", "Si", "Si", "Si", "Si", "Si", "Si", "Si", "C", "C", "C", "C", "C", "C", "C", "Si", "Si", "Si", "Si", "Si", "Si", "Si", "C", "C", "C", "C", "C", "C", "C", "Si", "Si", "Si", "Si", "Si", "Si", "Si", "C", "C", "C", "C", "C", "C", "C", "Si", "Si", "Si", "Si", "Si", "Si", "Si", "C", "C", "C", "C", "C", "C", "C", "Si", "Si", "Si", "Si", "Si", "Si", "Si", "C", "C", "C", "C", "C", "C", "C", "Si", "Si", "Si", "Si", "Si", "Si", "Si", "C", "C", "C", "C", "C", "C", "C", "Si", "Si", "Si", "Si", "Si", "Si", "Si", "C", "C", "C", "C", "C", "C", "C", "Ta", "Ta", "Ta", "Ta", "Ta", "Ta", "Ta", "Ta", "Ta", "Ta", "Ta", "Ta", "Ta", "Ta", "Ta", "Ta", "Ta", "Ta", "Ta", "Ta", "Ta", "Ta", "Ta", "Ta", "Ta", "Ta", "Ta", "Ta", "Ta", "Ta", "Ta"], "cartesian_positions_angstrom": [[-4.435, 9.555, -14.972], [-0.452, 5.485, -14.86], [-5.807, 7.125, -14.906], [-3.783, 5.102, -14.824], [-1.788, 3.187, -14.798], [0.048, 1.175, -14.798], [1.435, 3.518, -14.755], [-2.555, 7.442, -14.774], [-4.408, 7.992, -13.546], [1.644, 1.004, -12.434], [-3.224, 3.432, -12.41], [3.079, 3.618, -12.402], [-0.085, 3.498, -12.394], [-1.607, 6.1, -12.398], [-3.005, 9.021, -12.356], [-4.58, 6.271, -12.341], [-1.578, 4.414, -10.361], [-0.024, 7.085, -10.362], [0.004, 1.77, -10.358], [1.514, 4.419, -10.356], [-3.057, 7.119, -10.355], [3.096, 1.8, -10.349], [-6.115, 7.146, -10.342], [-3.05, 8.904, -9.772], [-4.602, 6.214, -9.769], [-0.024, 3.542, -9.757], [-1.553, 6.201, -9.755], [3.076, 3.56, -9.754], [-3.106, 3.532, -9.753], [1.559, 0.914, -9.751], [-4.61, 6.216, -7.869], [-3.068, 8.89, -7.868], [-0.008, 3.552, -7.859], [-1.543, 6.211, -7.859], [-3.087, 3.547, -7.857], [3.076, 3.562, -7.857], [1.544, 0.9, -7.855], [-4.609, 7.996, -7.267], [-1.536, 7.994, -7.266], [0.004, 0.006, -7.261], [-3.08, 5.326, -7.256], [1.538, 2.672, -7.256], [-1.544, 2.668, -7.252], [-0.006, 5.326, -7.254], [-4.611, 7.995, -5.35], [-3.077, 5.328, -5.346], [-1.536, 7.994, -5.35], [-1.538, 2.665, -5.343], [-0.001, 5.328, -5.345], [0.002, 0.001, -5.347], [1.539, 2.666, -5.345], [1.54, 0.888, -4.73], [-4.614, 6.218, -4.73], [-3.074, 8.882, -4.73], [-3.078, 3.552, -4.726], [-1.538, 6.218, -4.728], [3.078, 3.552, -4.728], [0.0, 3.552, -4.726], [1.538, 0.888, -2.831], [-4.615, 6.217, -2.831], [-3.077, 8.882, -2.831], [-3.077, 3.553, -2.831], [-1.538, 6.217, -2.831], [3.077, 3.553, -2.831], [0.0, 3.553, -2.831], [0.0, 1.776, -2.204], [-6.153, 7.105, -2.204], [-4.615, 9.77, -2.204], [0.0, 7.105, -2.204], [-3.077, 7.105, -2.204], [1.538, 4.441, -2.204], [-1.538, 4.441, -2.204], [0.0, 1.776, -0.317], [-6.153, 7.105, -0.317], [-4.615, 9.77, -0.317], [0.0, 7.105, -0.317], [-3.077, 7.105, -0.317], [1.538, 4.441, -0.317], [-1.538, 4.441, -0.317], [-4.615, 7.993, 0.307], [-3.077, 5.329, 0.307], [-1.538, 7.993, 0.307], [-1.538, 2.664, 0.307], [0.0, 5.329, 0.307], [0.0, 0.0, 0.307], [1.538, 2.664, 0.307], [-4.615, 7.993, 2.2], [-3.077, 5.329, 2.2], [-1.538, 7.993, 2.2], [-1.538, 2.664, 2.2], [0.0, 5.329, 2.2], [0.0, 0.0, 2.2], [1.538, 2.664, 2.2], [0.0, 1.776, 2.831], [-6.153, 7.105, 2.831], [-4.615, 9.77, 2.831], [0.0, 7.105, 2.831], [-3.077, 7.105, 2.831], [1.538, 4.441, 2.831], [-1.538, 4.441, 2.831], [-0.0, 1.775, 4.712], [-6.152, 7.103, 4.712], [-4.615, 9.768, 4.712], [-0.0, 7.103, 4.712], [-3.076, 7.104, 4.712], [1.538, 4.439, 4.713], [-1.539, 4.438, 4.713], [1.539, 0.885, 5.347], [-4.613, 6.214, 5.35], [-3.075, 8.88, 5.349], [-3.078, 3.551, 5.351], [-1.539, 6.215, 5.351], [3.076, 3.551, 5.348], [-0.001, 3.551, 5.349], [-3.074, 8.88, 7.217], [-4.61, 6.214, 7.219], [1.538, 0.887, 7.216], [-1.536, 6.213, 7.22], [3.072, 3.551, 7.218], [-3.079, 3.549, 7.222], [-0.005, 3.55, 7.22], [-0.002, -0.002, 7.851], [1.534, 2.662, 7.853], [-4.612, 7.99, 7.856], [-1.533, 7.991, 7.86], [-1.544, 2.661, 7.86], [-0.002, 5.326, 7.864], [-3.072, 5.326, 7.864], [-7.692, 7.989, 9.721], [-4.6, 7.993, 9.726], [1.523, 2.656, 9.728], [-1.515, 7.995, 9.732], [-1.559, 2.652, 9.739], [-3.059, 5.33, 9.741], [-0.004, 5.323, 9.744], [1.54, 0.888, 10.365], [3.06, 3.542, 10.368], [-0.024, 3.538, 10.377], [-3.054, 8.889, 10.374], [-3.094, 3.543, 10.393], [-4.587, 6.226, 10.394], [-1.527, 6.219, 10.405], [-4.618, 9.753, 12.04], [-1.59, 4.357, 12.064], [-0.059, 1.678, 12.056], [-6.093, 7.176, 12.055], [0.049, 7.183, 12.075], [1.442, 4.303, 12.078], [-2.962, 7.226, 12.074], [-3.03, 9.878, 14.412], [1.469, 1.593, 14.418], [0.881, 5.93, 14.495], [-2.43, 5.557, 14.49], [2.86, 3.95, 14.47], [-4.421, 7.519, 14.463], [-0.404, 3.614, 14.522], [-1.156, 7.872, 14.54], [-4.056, 5.39, 16.919], [-0.776, 5.736, 16.932], [-5.992, 7.39, 16.861], [-2.73, 7.718, 16.889], [-0.191, 1.421, 16.872], [-4.634, 9.736, 16.857], [-2.11, 3.418, 16.929], [1.167, 3.756, 16.905], [-1.084, 7.899, 19.334], [-2.408, 5.58, 19.345], [-3.009, 9.888, 19.261], [-4.352, 7.557, 19.295], [2.786, 3.909, 19.349], [1.407, 1.566, 19.297], [0.881, 5.924, 19.358], [-0.469, 3.593, 19.354]]}, "structure_relaxed_in_r2scan": {"lattice_angstrom": [[4.615, 2.664, 0.0], [-7.692, 7.993, 0.0], [-0.226, 0.344, 36.602]], "species": ["Ta", "Ta", "Ta", "Ta", "Ta", "Ta", "Ta", "Ta", "C", "Ta", "Ta", "Ta", "Ta", "Ta", "Ta", "Ta", "Si", "Si", "Si", "Si", "Si", "Si", "Si", "C", "C", "C", "C", "C", "C", "C", "Si", "Si", "Si", "Si", "Si", "Si", "Si", "C", "C", "C", "C", "C", "C", "C", "Si", "Si", "Si", "Si", "Si", "Si", "Si", "C", "C", "C", "C", "C", "C", "C", "Si", "Si", "Si", "Si", "Si", "Si", "Si", "C", "C", "C", "C", "C", "C", "C", "Si", "Si", "Si", "Si", "Si", "Si", "Si", "C", "C", "C", "C", "C", "C", "C", "Si", "Si", "Si", "Si", "Si", "Si", "Si", "C", "C", "C", "C", "C", "C", "C", "Si", "Si", "Si", "Si", "Si", "Si", "Si", "C", "C", "C", "C", "C", "C", "C", "Si", "Si", "Si", "Si", "Si", "Si", "Si", "C", "C", "C", "C", "C", "C", "C", "Si", "Si", "Si", "Si", "Si", "Si", "Si", "C", "C", "C", "C", "C", "C", "C", "Ta", "Ta", "Ta", "Ta", "Ta", "Ta", "Ta", "Ta", "Ta", "Ta", "Ta", "Ta", "Ta", "Ta", "Ta", "Ta", "Ta", "Ta", "Ta", "Ta", "Ta", "Ta", "Ta", "Ta", "Ta", "Ta", "Ta", "Ta", "Ta", "Ta", "Ta"], "cartesian_positions_angstrom": [[-4.466, 9.515, -15.01], [-0.505, 5.363, -14.82], [-5.828, 7.042, -14.895], [-3.858, 4.98, -14.815], [-1.817, 3.076, -14.824], [0.052, 1.104, -14.807], [1.408, 3.448, -14.78], [-2.608, 7.344, -14.783], [-4.407, 7.964, -13.576], [1.63, 0.978, -12.489], [-3.204, 3.46, -12.438], [3.076, 3.579, -12.434], [-0.094, 3.491, -12.409], [-1.568, 6.182, -12.398], [-2.983, 9.01, -12.393], [-4.544, 6.267, -12.348], [-1.569, 4.43, -10.392], [-0.005, 7.09, -10.38], [0.008, 1.77, -10.394], [1.524, 4.437, -10.39], [-3.053, 7.132, -10.372], [3.083, 1.804, -10.385], [-6.115, 7.157, -10.373], [-3.054, 8.917, -9.764], [-4.6, 6.225, -9.752], [-0.012, 3.549, -9.755], [-1.543, 6.215, -9.739], [3.076, 3.564, -9.749], [-3.089, 3.543, -9.732], [1.556, 0.916, -9.728], [-4.608, 6.222, -7.873], [-3.066, 8.899, -7.876], [-0.004, 3.557, -7.872], [-1.54, 6.219, -7.862], [-3.08, 3.553, -7.86], [3.078, 3.563, -7.868], [1.546, 0.905, -7.857], [-4.605, 8.003, -7.252], [-1.534, 8.001, -7.25], [0.005, 0.013, -7.246], [-3.077, 5.332, -7.241], [1.54, 2.678, -7.241], [-1.538, 2.67, -7.241], [-0.003, 5.331, -7.241], [-4.61, 7.997, -5.353], [-3.077, 5.331, -5.349], [-1.537, 7.998, -5.353], [-1.537, 2.667, -5.348], [-0.001, 5.33, -5.348], [0.002, 0.005, -5.35], [1.539, 2.671, -5.348], [1.541, 0.892, -4.72], [-4.614, 6.22, -4.719], [-3.075, 8.886, -4.719], [-3.077, 3.554, -4.717], [-1.539, 6.221, -4.718], [3.078, 3.556, -4.717], [-0.0, 3.555, -4.716], [1.538, 0.888, -2.831], [-4.615, 6.217, -2.831], [-3.077, 8.882, -2.831], [-3.077, 3.553, -2.831], [-1.538, 6.217, -2.831], [3.077, 3.553, -2.831], [0.0, 3.553, -2.831], [0.0, 1.776, -2.204], [-6.153, 7.105, -2.204], [-4.615, 9.77, -2.204], [0.0, 7.105, -2.204], [-3.077, 7.105, -2.204], [1.538, 4.441, -2.204], [-1.538, 4.441, -2.204], [0.0, 1.776, -0.317], [-6.153, 7.105, -0.317], [-4.615, 9.77, -0.317], [0.0, 7.105, -0.317], [-3.077, 7.105, -0.317], [1.538, 4.441, -0.317], [-1.538, 4.441, -0.317], [-4.615, 7.993, 0.307], [-3.077, 5.329, 0.307], [-1.538, 7.993, 0.307], [-1.538, 2.664, 0.307], [0.0, 5.329, 0.307], [0.0, 0.0, 0.307], [1.538, 2.664, 0.307], [-4.615, 7.993, 2.2], [-3.077, 5.329, 2.2], [-1.538, 7.993, 2.2], [-1.538, 2.664, 2.2], [0.0, 5.329, 2.2], [0.0, 0.0, 2.2], [1.538, 2.664, 2.2], [0.0, 1.776, 2.831], [-6.153, 7.105, 2.831], [-4.615, 9.77, 2.831], [0.0, 7.105, 2.831], [-3.077, 7.105, 2.831], [1.538, 4.441, 2.831], [-1.538, 4.441, 2.831], [0.001, 1.775, 4.718], [-6.152, 7.104, 4.716], [-4.614, 9.769, 4.717], [0.002, 7.104, 4.716], [-3.075, 7.104, 4.715], [1.539, 4.439, 4.717], [-1.538, 4.439, 4.716], [1.54, 0.886, 5.35], [-4.613, 6.216, 5.347], [-3.075, 8.88, 5.348], [-3.076, 3.551, 5.349], [-1.537, 6.216, 5.347], [3.077, 3.551, 5.351], [0.0, 3.551, 5.35], [-3.072, 8.879, 7.232], [-4.609, 6.214, 7.23], [1.541, 0.886, 7.235], [-1.534, 6.214, 7.23], [3.076, 3.55, 7.237], [-3.076, 3.549, 7.234], [-0.001, 3.549, 7.235], [0.002, -0.004, 7.861], [1.537, 2.661, 7.864], [-4.609, 7.99, 7.86], [-1.531, 7.992, 7.857], [-1.54, 2.661, 7.864], [0.001, 5.325, 7.86], [-3.072, 5.327, 7.858], [-7.688, 7.984, 9.747], [-4.598, 7.985, 9.746], [1.53, 2.654, 9.755], [-1.515, 7.988, 9.744], [-1.549, 2.654, 9.755], [-3.06, 5.323, 9.747], [-0.001, 5.32, 9.751], [1.548, 0.88, 10.382], [3.07, 3.543, 10.383], [-0.015, 3.542, 10.39], [-3.054, 8.88, 10.393], [-3.089, 3.545, 10.388], [-4.592, 6.218, 10.398], [-1.531, 6.215, 10.394], [-4.627, 9.766, 12.01], [-1.556, 4.384, 12.036], [-0.047, 1.708, 12.016], [-6.122, 7.162, 12.024], [0.04, 7.146, 12.032], [1.478, 4.357, 12.03], [-3.006, 7.176, 12.032], [-3.043, 9.899, 14.39], [1.473, 1.606, 14.398], [0.846, 5.924, 14.436], [-2.427, 5.583, 14.432], [2.862, 3.966, 14.463], [-4.427, 7.541, 14.435], [-0.411, 3.596, 14.522], [-1.161, 7.911, 14.494], [-4.078, 5.388, 16.901], [-0.792, 5.749, 16.902], [-6.001, 7.391, 16.83], [-2.756, 7.712, 16.866], [-0.191, 1.445, 16.849], [-4.646, 9.75, 16.825], [-2.105, 3.438, 16.925], [1.171, 3.785, 16.895], [-1.114, 7.9, 19.309], [-2.427, 5.592, 19.327], [-3.028, 9.892, 19.262], [-4.393, 7.561, 19.284], [2.782, 3.926, 19.344], [1.392, 1.581, 19.275], [0.864, 5.952, 19.349], [-0.485, 3.618, 19.345]]}}], "notes_on_the_results": {"notes": ["at electron barriers under 0.04 eV the Fermi level is inside r²SCAN's own conduction band, whose electrons may hold the barrier up", "the search could add or remove atoms at the chemical potentials given, as if from a reservoir, and the interface energy includes what that gained; had the two crystals been their only source, with pure elements left over, the same cells would give 1.14 J/m², or less if those elements reacted in turn"]}, "run_times": ["structure search with the learned potential PET-MAD, 4 runs (66 to 189 atoms): 435 to 1,153 s each on 16 vCPUs (AMD EPYC).", "r²SCAN relaxation in our DFT code, 2 runs (173 to 189 atoms): 206 to 241 s each on 16 vCPUs (AMD EPYC).", "r²SCAN single point in our DFT code (189 atoms): 471 s on 16 vCPUs (AMD EPYC).", "r²SCAN single point in our DFT code (173 atoms): 172 s on 16 vCPUs (AMD EPYC)."]}